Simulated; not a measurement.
{"formula": "C12H10Dy2O16", "space_group": "P-1", "property": "electric field gradients and quadrupole couplings", "method": {"name": "r²SCAN+rVV10", "program": "our DFT code", "known_error": "In our tests on 74 crystals, 83 quadrupole couplings of various elements lay typically 10% from the measured ones, and within 25% four times in five, though small ones can be far off."}, "notes": ["The gradients are for atoms at rest. Vzz is the tensor's principal value of largest size. A coupling is the size of eQVzz/h, for the isotope's tabulated quadrupole moment Q (Stone, IAEA, INDC(NDS)-0833, 2021). A site's number counts its element's sites in the structure's order.", "Our tests had no ²H. Where water or a CH₃, NH₃ or NH₄ group turns, a measured coupling is an average, and can be far smaller.", "Any hyperfine field from the 4f moments of Dy is left out.", "The remaining notes are on the crystal's structure and ground state.", "Dy is calculated as trivalent, with its 4f electrons held in the core, so their moment and levels are left out. Its PAW file is pslibrary's, regenerated with an added f projector that was set by agreement with VASP.", "The gap in r²SCAN+rVV10 is usually too narrow, but the 4f levels that are left out, above all Pr's and Tb's, can really lie inside a wide gap, and make the real one narrower still."], "caution": "Some of these results are doubtful; see the notes after them.", "structure": {"cell": {"a": 6.016, "b": 8.541, "c": 8.862, "alpha": 110.51, "beta": 111.39, "gamma": 90.85}, "sites": [["Dy", "2i", 0.1937, 0.1473, 0.314], ["H", "2i", 0.0155, 0.1622, 0.6003], ["H", "2i", 0.1723, 0.7747, 0.5361], ["H", "2i", 0.2856, 0.8645, 0.9704], ["H", "2i", 0.2493, 0.5187, 0.171], ["H", "2i", 0.3121, 0.7765, 0.7881], ["C", "2i", 0.1808, 0.2061, 0.9361], ["C", "2i", 0.3519, 0.3555, 0.97], ["C", "2i", 0.3624, 0.5109, 0.0979], ["C", "2i", 0.3874, 0.5356, 0.51], ["C", "2i", 0.4919, 0.3439, 0.8714], ["C", "2i", 0.493, 0.8212, 0.2594], ["O", "2i", 0.0226, 0.8227, 0.5106], ["O", "2i", 0.041, 0.1212, 0.7787], ["O", "2i", 0.1802, 0.173, 0.0627], ["O", "2i", 0.1996, 0.8183, 0.8425], ["O", "2i", 0.1909, 0.4385, 0.4275], ["O", "2i", 0.4159, 0.9357, 0.2031], ["O", "2i", 0.4566, 0.1685, 0.5872], ["O", "2i", 0.4245, 0.6904, 0.609]], "relaxed_in": "r²SCAN+rVV10", "starting_structure": "a measured one from the Crystallography Open Database"}, "values": {"sites": {"Dy": {"Vzz_1e21_V_per_m2": null}, "H1": {"Vzz_1e21_V_per_m2": 3.33, "asymmetry": 0.14, "isotope": "2H", "quadrupole_coupling_size_MHz": 0.23, "highest_NQR_line_MHz": 0.181}, "H2": {"Vzz_1e21_V_per_m2": 3.44, "asymmetry": 0.16, "isotope": "2H", "quadrupole_coupling_size_MHz": 0.238, "highest_NQR_line_MHz": 0.188}, "H3": {"Vzz_1e21_V_per_m2": 3.38, "asymmetry": 0.15, "isotope": "2H", "quadrupole_coupling_size_MHz": 0.233, "highest_NQR_line_MHz": 0.184}, "H4": {"Vzz_1e21_V_per_m2": 2.8, "asymmetry": 0.06, "isotope": "2H", "quadrupole_coupling_size_MHz": 0.193, "highest_NQR_line_MHz": 0.148}, "H5": {"Vzz_1e21_V_per_m2": 3.85, "asymmetry": 0.14, "isotope": "2H", "quadrupole_coupling_size_MHz": 0.266, "highest_NQR_line_MHz": 0.209}, "C1": {"Vzz_1e21_V_per_m2": 3.62, "asymmetry": 0.37}, "C2": {"Vzz_1e21_V_per_m2": 2.32, "asymmetry": 0.35}, "C3": {"Vzz_1e21_V_per_m2": 2.84, "asymmetry": 0.06}, "C4": {"Vzz_1e21_V_per_m2": 3.76, "asymmetry": 0.33}, "C5": {"Vzz_1e21_V_per_m2": 2.47, "asymmetry": 0.31}, "C6": {"Vzz_1e21_V_per_m2": 3.75, "asymmetry": 0.3}, "O1": {"Vzz_1e21_V_per_m2": -13.9, "asymmetry": 0.66, "Vzz_axis": "at 89° to the line to its nearest atom, an H", "isotope": "17O", "quadrupole_coupling_size_MHz": 8.61, "highest_NQR_line_MHz": 2.41}, "O2": {"Vzz_1e21_V_per_m2": -11.1, "asymmetry": 0.82, "Vzz_axis": "at 88° to its shortest bond (to C)", "isotope": "17O", "quadrupole_coupling_size_MHz": 6.87, "highest_NQR_line_MHz": 1.87}, "O3": {"Vzz_1e21_V_per_m2": -13.2, "asymmetry": 0.61, "Vzz_axis": "at 89° to its shortest bond (to C)", "isotope": "17O", "quadrupole_coupling_size_MHz": 8.19, "highest_NQR_line_MHz": 2.31}, "O4": {"Vzz_1e21_V_per_m2": -14.8, "asymmetry": 0.7, "Vzz_axis": "at 88° to the line to its nearest atom, an H", "isotope": "17O", "quadrupole_coupling_size_MHz": 9.15, "highest_NQR_line_MHz": 2.55}, "O5": {"Vzz_1e21_V_per_m2": -13.4, "asymmetry": 0.26, "Vzz_axis": "at 84° to its shortest bond (to C)", "isotope": "17O", "quadrupole_coupling_size_MHz": 8.27, "highest_NQR_line_MHz": 2.45}, "O6": {"Vzz_1e21_V_per_m2": -11.2, "asymmetry": 0.82, "Vzz_axis": "at 88° to its shortest bond (to C)", "isotope": "17O", "quadrupole_coupling_size_MHz": 6.95, "highest_NQR_line_MHz": 1.89}, "O7": {"Vzz_1e21_V_per_m2": -13.6, "asymmetry": 0.53, "Vzz_axis": "at 89° to its shortest bond (to C)", "isotope": "17O", "quadrupole_coupling_size_MHz": 8.43, "highest_NQR_line_MHz": 2.41}, "O8": {"Vzz_1e21_V_per_m2": -11.1, "asymmetry": 0.78, "Vzz_axis": "at 89° to its shortest bond (to C)", "isotope": "17O", "quadrupole_coupling_size_MHz": 6.9, "highest_NQR_line_MHz": 1.89}}}, "ground_state": {"method": "r²SCAN+rVV10", "program": "our DFT code", "energy_above_hull_meV_per_atom": 85, "magnetic_order_without_4f_moments": "none"}, "notes_on_the_results": {"notes": ["In 10²¹ V/m², Vzz comes out as −6.33 (asymmetry 0.21) at Dy. That isn't given as a value, since the 4f electrons are frozen as a round shell, which leaves out their own gradient.", "By Löwdin's projections, O1's p orbital along the axis of Vzz holds 1.93 electrons, and the two across it 1.57 each on average; O4's p orbital along the axis of Vzz holds 1.94 electrons, and the two across it 1.56 each on average; O7's p orbital along the axis of Vzz holds 1.82 electrons, and the two across it 1.50 each on average. These counts move charge from anions to cations, so they compare only between sites with like neighbours, and to about 0.03 electron. In our tests such counts followed large changes of a gradient, but not always those of about 10%.", "Where the asymmetry is near 1, Vzz's sign and axis say little."]}, "run_times": {"this_property": ["Our DFT code, r²SCAN+rVV10 single point with electric field gradients (40 atoms, 120 k-points): 24 s on 16 vCPUs (AMD EPYC).", "Our DFT code, r²SCAN+rVV10 single point (40 atoms, 120 k-points): 40 s on 16 vCPUs (AMD EPYC).", "Together these used 17 vCPU-minutes."]}}